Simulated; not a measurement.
{"formula": "Rb3NdTm2O6", "space_group": "C2/m", "property": "relaxed structure and formation energy", "method": {"name": "r²SCAN", "program": "our DFT code", "known_error": "On compounds of trivalent lanthanides with 4f in the core in our tests, it missed measured volumes by 1.5% and five formation enthalpies by 0.1 eV per atom on average. Its competing phases and elements may have used any of our builds. Put on one zero, their energies agreed within 0.13 meV per atom in nine of ten, but about one magnetic run in fifty ended in another state."}, "notes": ["A learned potential took the relaxation's first steps, and DFT finished it. No distortion of lower symmetry was looked for, except any that an order of spins or orbitals brings, so the crystal may be unstable against one.", "The hull is built from a list of measured and predicted phases of these elements, in the same method. Most of those were relaxed by a learned potential and then loosely by DFT, which in a few left the potential's cell as it was.", "A label such as Rb1 counts that element's sites, in the structure's order.", "The formation energy is relative to bcc Rb, double hcp Nd, hcp Tm (taken without spin, though weak 5d moments would lower that metal by about 25 meV per atom in r²SCAN with 4f frozen) and O₂ molecules.", "Our list of phases has no other structure of this formula, so none was compared.", "Nd and Tm are calculated as trivalent, with their 4f electrons held in the core, so those moments and levels are left out. Their PAW files are pslibrary's, regenerated with an added f projector that was set by agreement with VASP.", "Holding 4f in the core leaves false steps in formation energy from one lanthanide to the next. In our tests against measurement, and relative to La₂O₃, the sesquioxides in plain r²SCAN are bound too weakly by 0.4 eV for each Pr, 0.25 for Nd and 0.1 for Sm, and too strongly by up to 0.1 for Tb to Er and 0.2 for Tm. Gd's and Lu's, with 4f in the valence, are 0.15 and 0.2 too weak on that scale. The steps are smaller in alloys. The energy above the hull mostly cancels these steps. A frozen 4f shell overstates the lanthanides' contraction. In our r²SCAN tests against measured cells, insulators' volumes were typically 2% too large with Pr or Nd and 1 to 2% too small with Dy to Tm, against 0.5% too large with Y, La or Lu. Tm's empty 4f level may really lie below the conduction band, and narrow the gap.", "The gap in r²SCAN is usually too narrow, unless a real 4f level lies inside it."], "values": {"formation_energy_eV_per_atom": -2.943, "energy_above_hull_meV_per_atom": 11, "band_gap_eV": 3.99, "gap_is_direct": false, "least_direct_gap_eV": 4.05, "density_g_per_cm3": 6.72, "volume_Å3_per_atom": 17.17, "magnetic_order_without_4f_moments": "none", "dimensions_of_bonding": 3, "is_polar": false, "nearest_neighbours_Å": {"Tm–O": 2.28, "Nd–O": 2.4, "Rb–O": 2.85}, "neighbours": {"Rb1": "6 O (2 at 2.85 and 4 at 2.95 Å)", "Rb2": "6 O (2 at 2.85, 2 at 2.95 and 2 at 2.96 Å)", "Nd": "6 O at 2.40 Å [NdO₆ octahedron, angles 81 to 99°]", "Tm": "6 O at 2.28 Å [TmO₆ octahedron, angles 80 to 97°]", "O1": "2 Tm at 2.28 Å, 1 Nd at 2.40 Å and 3 Rb (1 at 2.85 and 2 at 2.96 Å)", "O2": "2 Tm at 2.28 Å, 1 Nd at 2.40 Å and 3 Rb (1 at 2.85 and 2 at 2.95 Å)"}, "shortest_distances_of_other_pairs_Å": {"Rb–Rb": 3.48, "Tm–Tm": 3.49, "Nd–Tm": 3.49, "Rb–Tm": 3.83, "Rb–Nd": 3.83}, "lowest_mixture_of_other_formulas": [{"formula": "RbTmO2", "space_group": "R-3m", "share_of_atoms": 0.667, "formation_energy_eV_per_atom": -3.037, "structure_is_from": "the Materials Project"}, {"formula": "RbNdO2", "space_group": "R-3m", "share_of_atoms": 0.333, "formation_energy_eV_per_atom": -2.788, "structure_is_from": "the Materials Project"}], "energy_above_that_mixture_meV_per_atom": 11}, "structure": {"cell": {"a": 6.045, "b": 10.47, "c": 6.816, "beta": 107.18}, "sites": [["Rb", "2a", 0, 0, 0], ["Rb", "4g", 0, 0.3325, 0], ["Nd", "2d", 0, 0.5, 0.5], ["Tm", "4h", 0, 0.1666, 0.5], ["O", "4i", 0.2096, 0, 0.6758], ["O", "8j", 0.2332, 0.3255, 0.6761]], "relaxed_in": "r²SCAN", "before_relaxation": {"source": "a calculated one from the Alexandria database", "space_group": "C2/m", "cell": {"a": 6.105, "b": 10.575, "c": 6.872, "beta": 107.21}, "sites": [["Rb", "2a", 0, 0, 0], ["Rb", "4g", 0, 0.3324, 0], ["Nd", "2d", 0, 0.5, 0.5], ["Tm", "4h", 0, 0.1667, 0.5], ["O", "4i", 0.2107, 0, 0.6752], ["O", "8j", 0.2323, 0.3261, 0.6754]]}}, "notes_on_the_results": {"notes": ["Through its 6 O, Nd shares edges with 6 Tm. Through its 6 O, Tm shares edges with 3 Nd and 3 Tm. That count leaves out Rb.", "No moments survive from a start with parallel spins.", "The band gap is indirect, from Γ to the zone-boundary point k = (0, 1, 0). The least direct gap lies at the zone-boundary point k = (0.5, 0.5, −0.5). Here k is in the reciprocal axes of the conventional cell."]}, "run_times": {"relaxation_and_ground_state": ["The learned potential PET-OMat, first guess at the structure, which DFT may not use (12 atoms): 8 s on 4 vCPUs (AMD EPYC).", "Our DFT code, r²SCAN single point, 2 runs (12 atoms): 15 s (48 k-points, spin-polarised) and 30 s (180 k-points) on 4 vCPUs (Intel Xeon).", "Our DFT code, r²SCAN relaxation (12 atoms, 48 k-points, 5 steps): 15 s on 4 vCPUs (Intel Xeon).", "Our DFT code, r²SCAN single point with band energies, 2 runs (12 atoms, 48 k-points): 11 s (bands at 118 k-points) and 12 s (bands at 89 k-points) on 16 vCPUs (Intel Xeon).", "Our DFT code, r²SCAN single point with band energies (12 atoms, 48 k-points, bands at 44 k-points): 19 s on 4 vCPUs (Intel Xeon).", "Together these used 12 vCPU-minutes."]}}